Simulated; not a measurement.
{"subject": "Diffusion of one In adatom on α-quartz SiO₂(0001) with 9.7 geminal silanols per nm²", "series": ["Adatoms on α-quartz SiO₂(0001) with 9.7 geminal silanols per nm², in which the adatom changes"], "substrate": "The cell has H₂₈O₈₄Si₃₅ and one adatom, in 12.88 × 12.88 Å at 120°, and is 24.8 Å high. The slab was cut from the bulk crystal, with five planes of Si. Its lowest layers are held at the bulk's places, and their cut bonds are capped with OH. Its top was annealed with the learned potential PET-MAD-S 1.6, and r²SCAN+rVV10 then chose among several forms. Its lattice constants are r²SCAN+rVV10's. The clean slab was relaxed in each semilocal method, also from one random shake, which found nothing lower by over 0.02 eV.", "method": {"r²SCAN+rVV10": "Plane-wave PAW in the DFT code, with a cutoff of 570 eV (the middle of a smooth one), 2 × 2 k-points centred on Γ, Gaussian smearing of 0.01 eV extrapolated to zero, and a dipole correction. Spin is collinear, with a free moment. Each site and saddle is converged to 0.03 eV/Å on DFT's own forces, and each saddle's DFT curvature along its path is negative or nearly zero, unless a doubt says otherwise. Forces had an SCF tolerance of 1e-6 eV an atom, which is looser than the default. Each energy had the default, and the program's search for lower electronic states.", "rev-vdW-DF2": "Converged in the same way in the same cell, with a cutoff of 510 eV. Its points began at r²SCAN+rVV10's, and it had no search of its own for other sites or paths.", "PBEsol": "Converged in the same way in the same cell, with a cutoff of 510 eV. Its points began at r²SCAN+rVV10's, and it had no search of its own for other sites or paths.", "HSE06+D3(BJ)": "Single points on r²SCAN+rVV10's structures, at 510 eV, with the search for lower electronic states. D3 has its published weights, under which its coefficients can jump along a path, so the barriers are HSE06's without it. Only each route's highest saddle was repeated.", "search": "The learned potential PET-MAD-S v1.6.0, corrected to this case's 357 r²SCAN+rVV10 points, proposed the structures. From 14 unlike places it found 15 sites and traced 29 paths between sites. Exchange with the surface's atoms isn't covered. Every energy here is DFT's, but which sites a saddle joins, and the stability of each point in other directions, rest on that corrected potential. Two uncorrected potentials also relaxed starts on and between the surface's caps. DFT tried 4 proposals of theirs, which gave no site under the lowest until then. Routes that stop at a minimum beneath the surface weren't sought.", "left_out": "The energies have no zero-point or thermal part, and no spin–orbit coupling. The cell is neutral, and the surface has no defects but those named."}, "known_errors": ["Against 87 measured barriers on flat faces, mostly of metals, r²SCAN+rVV10's median error is 26% (0.08 eV), more often too high than too low, which misses our mark of 20%. Between cases that share an adatom or a substrate and differ by over 0.1 eV, it has the right order in 169 of 186 pairs, with a mean error of 47% of the mean difference. The measurements have errors too, and those of different laboratories sometimes differ severalfold. Only 9 of them aren't on metals (Ge(001), Si(001), TiO2(110), graphene), and there the median error is 31% (0.09 eV), or 26% in PBEsol.", "Against 26 measured adsorption energies of metal atoms, nearly all on metals, r²SCAN+rVV10's median error is 26% (0.53 eV; always guessing the measured median gives 15%), and it binds too strongly in 21. That misses our mark of 10%.", "A harder search from other starts, begun on another potential, was made for 19 random cases of this sort (4 slower ones, on the less symmetric faces above all, had not ended, and may do worse). It changed 1 of 18 barriers by over 0.03 eV (+0.12 eV), and 3 more had a value in only one of the searches. Rearranged structures are only met by chance, and it met one over 0.1 eV below the usual search's lowest in 4 of those cases. In one its lowest site was 0.1 eV (3%) lower.", "Thicker or wider slabs of this sort weren't tried with an adatom."], "meanings": "An adsorption energy is from the clean slab and the free atom, and is negative where the atom binds. A barrier for hopping is the highest saddle on the lowest route that was found from the adatom's lowest site to a copy of it, less that site's energy. A structure counts as rearranged, and not as a site, if an atom of the slab has left its place, or if the adatom lies over 2 Å below where it would touch the slab from above (by covalent radii). The capping O isn't counted in that height, so a site may lie between the caps or under them. At a site no such O has come off the slab. Hydrogen isn't counted in that height, and at a site the hydrogens may have turned, and one may have left its atom, by up to 4.2 Å.", "doubts": ["Some of these results are doubtful; see the notes after them."], "energies_eV": {"barrier for hopping, in the easiest direction": {"r²SCAN+rVV10": 0.14, "rev-vdW-DF2": 0.134, "PBEsol": 0.206, "HSE06": 0.11}, "barrier for hopping, in any other direction": {"r²SCAN+rVV10": 0.196, "rev-vdW-DF2": 0.179, "PBEsol": 0.266, "HSE06": 0.16}, "adsorption energy at the search's lowest site, which is only metastable": {"r²SCAN+rVV10": -0.497, "rev-vdW-DF2": -0.44, "PBEsol": -0.465, "HSE06+D3(BJ)": -0.551}, "adsorption energy in a structure with a surface bond to H opened": {"r²SCAN+rVV10": -1.059, "rev-vdW-DF2": -0.743, "PBEsol": -0.794}}, "agreement_between_methods": ["The barrier for hopping spans 0.096 eV among these 4 methods, or 65% of their mean size.", "The adsorption energy spans 0.111 eV among these 4 methods, or 23% of their mean size.", "The adsorption energy in a structure with a surface bond to H opened spans 0.316 eV among these 3 methods, or 37% of their mean size.", "They agree on the sign of each energy that more than one of them gives."], "rates_per_second": {"about": "At 25, 100, 250 and 400 °C, for crossing one copy of that saddle from the site that its barrier counts from, by transition-state theory with no tunnelling or recrossing. Every method takes r²SCAN+rVV10's prefactors, which treat the adatom alone, on a held slab, as a quantum harmonic oscillator. The prefactors haven't been checked against measurements, and an error of 0.1 eV in a barrier changes a rate 49-fold at 25 °C and 5.6-fold at 400 °C.", "hopping, in the easiest direction": {"prefactor": "1.8e12, 1.8e12, 1.8e12, 1.8e12 (from vibrations of 0.7, 1.3 and 2.0 THz at the site, and 0.6 and 1.5 THz across the saddle)", "note": "The barrier is under 3 kT from 250 °C in rev-vdW-DF2 and HSE06, and from 400 °C in r²SCAN+rVV10. The motion is then no longer by separate hops, and the rate is only a scale.", "r²SCAN+rVV10": "7.7e9, 2.3e10, 8.0e10, 1.6e11", "rev-vdW-DF2": "9.8e9, 2.8e10, 9.2e10, 1.8e11", "PBEsol": "5.9e8, 3.0e9, 1.9e10, 5.1e10", "HSE06": "2.5e10, 5.9e10, 1.6e11, 2.7e11", "fastest_over_slowest": "42, 20, 8.4, 5.2"}, "hopping, in any other direction": {"prefactor": "2.5e12, 2.5e12, 2.5e12, 2.5e12 (from vibrations of 0.7, 1.3 and 2.0 THz at the site, and 0.5 and 1.3 THz across the saddle)", "note": "The barrier is under 3 kT from 400 °C in HSE06. The motion is then no longer by separate hops, and the rate is only a scale.", "r²SCAN+rVV10": "1.2e9, 5.6e9, 3.2e10, 8.5e10", "rev-vdW-DF2": "2.4e9, 9.5e9, 4.7e10, 1.1e11", "PBEsol": "8.0e7, 6.4e8, 6.8e9, 2.5e10", "HSE06": "4.9e9, 1.7e10, 7.2e10, 1.6e11", "fastest_over_slowest": "62, 27, 10, 6.2"}}, "routes_in_r²SCAN+rVV10": {"barrier for hopping, in the easiest direction": "On the corrected potential the route has 6 moves, of 0.5, 1.2, 0.7, 0.4, 1.0 and 2.1 Å, and advances by (0.9, -4.8) Å.", "barrier for hopping, in any other direction": "On the corrected potential the route has 5 moves, of 1.8, 1.2, 0.8, 1.6 and 0.5 Å, and advances by (4.6, -1.6) Å."}, "sites_and_saddles_in_r²SCAN+rVV10": {"lowest site": {"nearest_neighbours_A": "1 O at 2.63, 1 H at 2.71, 1 H at 2.79, 1 O at 3.11", "height_over_the_clean_slab's_outermost_atom_A": 2.14, "most_displaced_atom_of_the_slab_but_any_H_that_keeps_its_bond": "O, by 0.40 Å", "adatom's_Bader_charge_e": 0.17, "adatom's_Hirshfeld_moment_muB": 0.71, "cell's_moment_muB": 1.0, "highest_filled_and_lowest_empty_level_at_the_sampled_k_points_from_the_vacuum_eV": {"r²SCAN+rVV10": [-3.37, -2.33], "HSE06+D3(BJ)": [-3.48, -2.08]}, "atoms_around_the_adatom_A": "In 0.00 0.00 0.00; O -0.83 0.75 -2.38; H 2.14 0.95 -1.37; H -1.20 -0.15 -2.52; O -1.22 -1.89 -2.16; O 2.75 1.39 -2.01; H -2.16 -2.13 -2.13; Si -1.31 2.08 -3.17; O 0.97 -1.84 -3.63"}, "saddle of the hop in the easiest direction": {"energy_over_the_lowest_site_eV": 0.14, "nearest_neighbours_A": "1 O at 2.78, 1 H at 3.17, 1 H at 3.41, 1 O at 3.61, 1 O at 3.62, 1 Si at 3.63", "height_over_the_clean_slab's_outermost_atom_A": 2.36, "most_displaced_atom_of_the_slab_but_any_H_that_keeps_its_bond": "O, by 0.08 Å", "adatom's_Bader_charge_e": 0.08, "adatom's_Hirshfeld_moment_muB": 0.81, "cell's_moment_muB": 1.0, "highest_filled_and_lowest_empty_level_at_the_sampled_k_points_from_the_vacuum_eV": {"r²SCAN+rVV10": [-3.16, -2.44], "HSE06+D3(BJ)": [-3.28, -2.19]}, "adatom's_rough_share_of_the_motion_along_the_path": 0.92, "atoms_around_the_adatom_A": "In 0.00 0.00 0.00; O -1.44 -0.32 -2.36; H -1.18 1.47 -2.55; H -2.40 -0.53 -2.36; O -0.75 2.34 -2.64; O 0.19 -2.47 -2.64; Si -0.50 -1.22 -3.38; H 1.38 2.65 -2.21; H 2.26 -2.04 -2.29; O 0.74 -0.32 -3.87; H -0.21 -3.35 -2.49"}, "saddle of the hop in another direction": {"energy_over_the_lowest_site_eV": 0.196, "nearest_neighbours_A": "1 O at 2.93, 1 H at 2.98, 1 H at 3.38, 1 O at 3.54, 1 H at 3.71, 1 O at 3.72, 1 Si at 3.81", "height_over_the_clean_slab's_outermost_atom_A": 2.4, "most_displaced_atom_of_the_slab_but_any_H_that_keeps_its_bond": "O, by 0.09 Å", "adatom's_Bader_charge_e": 0.08, "adatom's_Hirshfeld_moment_muB": 0.83, "cell's_moment_muB": 1.0, "highest_filled_and_lowest_empty_level_at_the_sampled_k_points_from_the_vacuum_eV": {"r²SCAN+rVV10": [-3.08, -2.41], "HSE06+D3(BJ)": [-3.21, -2.17]}, "adatom's_rough_share_of_the_motion_along_the_path": 0.94, "atoms_around_the_adatom_A": "In 0.00 0.00 0.00; O 0.54 1.59 -2.40; H -0.42 1.46 -2.56; H 1.86 -1.36 -2.48; O 2.27 -0.49 -2.68; H -2.72 0.21 -2.52; O -2.32 1.10 -2.69; Si 1.51 0.73 -3.42; H 0.60 -3.29 -2.34"}, "structure with a surface bond to H opened": {"found": "Apart from the search, by a relaxation that began with the atom inside such a bond. Here one O–H bond has gone from 0.97 to 3.06 Å, with that H 1.76 Å from the adatom. Any other method relaxed this structure.", "nearest_neighbours_A": "1 H at 1.76, 1 O at 2.10, 1 O at 2.37", "height_over_the_clean_slab's_outermost_atom_A": 1.39, "most_displaced_atom_of_the_slab_but_any_H_that_keeps_its_bond": "H, by 2.64 Å, with its neighbours 1 In at 1.76 Å", "adatom's_Hirshfeld_moment_muB": 0.68, "atoms_around_the_adatom_A": "In 0.00 0.00 0.00; H -0.52 1.58 0.58; O 1.55 0.42 -1.35; O -1.72 -0.24 -1.61; H -2.09 -1.16 -1.60; H 1.86 2.03 -1.52; Si 2.38 -0.52 -2.35; Si -2.34 1.05 -2.41; O -1.04 1.89 -2.86; O -2.31 -2.81 -1.45; O 3.11 -1.80 -1.66; O 1.45 -0.91 -3.64; O -0.10 -2.83 -2.86; O 2.21 2.95 -1.66; O -3.26 1.97 -1.43; H 2.69 -2.66 -1.49"}}, "clean_surface": {"band_edges_on_a_Γ_centred_3x3_mesh_from_the_vacuum_eV": {"r²SCAN+rVV10": [-8.37, -1.91], "HSE06+D3(BJ)": [-9.29, -1.64]}, "the_same_at_the_k_points_of_the_adatom's_runs,_which_can_miss_the_edges": {"r²SCAN+rVV10": [-8.36, -1.91], "HSE06+D3(BJ)": [-9.28, -1.64]}}, "free_atom": {"moment_muB": {"r²SCAN+rVV10": 1.0, "rev-vdW-DF2": 1.0, "PBEsol": 1.0, "HSE06+D3(BJ)": 1.0}}, "notes_on_the_results": {"doubts": ["The search's lowest site opens no bond of the surface's caps. A separate start, with the atom inside one of the surface's bonds to H, ended with one O–H bond open, 0.56 eV lower in r²SCAN+rVV10. So any barriers are those of a metastable adatom, and the barrier to that reaction wasn't calculated.", "The search in r²SCAN+rVV10 ended with a site or path that DFT hadn't converged and that might change a barrier.", "In r²SCAN+rVV10 the routes are those of an earlier round of the search. The last round's corrected potential lost one of them, or put its site or top at a point that DFT hadn't converged, within 0.1 eV."]}, "run_times": ["r²SCAN+rVV10 relaxation of a clean slab (147 atoms): 150 s on 16 vCPUs (AMD EPYC).", "search for sites and paths on the learned potential PET-MAD-S v1.6.0 (148 atoms): 409 s on 16 vCPUs (Intel Xeon).", "r²SCAN+rVV10 single points that steer the search in the DFT code, 43 runs (148 atoms): 62 to 578 s each on 16 vCPUs (AMD EPYC, AMD EPYC 9755, Intel Xeon, Intel Xeon 6975P-C, Intel Xeon Platinum 8488C).", "search for sites and paths on the learned potential PET-MAD-S v1.6.0, corrected to the DFT points so far, 11 runs (148 atoms): 1,287 to 22,028 s each on 16 vCPUs (AMD EPYC, Intel Xeon).", "r²SCAN+rVV10 points that settle a minimum, and its search for lower states, in the DFT code, 2 runs (148 atoms): 845 to 1,160 s each on 16 vCPUs (AMD EPYC, Intel Xeon).", "r²SCAN+rVV10 points that settle a saddle, and its search for lower states, in the DFT code, 7 runs (148 atoms): 325 to 4,298 s each on 16 vCPUs (AMD EPYC, Intel Xeon).", "search for sites between the caps, on the learned potential PET-MAD-S v1.6.0 (148 atoms): 241 s on 16 vCPUs (AMD EPYC).", "search for sites between the caps, on the learned potential PET-OMat-S v1.0.0 (148 atoms): 110 s on 16 vCPUs (Intel Xeon).", "r²SCAN+rVV10 single points that steer the search in the DFT code, 31 runs (148 atoms): 11 to 31 s each on one H100.", "r²SCAN+rVV10 points that settle a saddle, and its search for lower states, in the DFT code, 13 runs (148 atoms): 36 to 285 s each on one H100.", "r²SCAN+rVV10 points that settle a minimum, and its search for lower states, in the DFT code, 8 runs (148 atoms): 73 to 124 s each on one H100.", "r²SCAN+rVV10 single point of a clean slab, with the search for lower states, in the DFT code (147 atoms): 100 s on 16 vCPUs (AMD EPYC).", "r²SCAN+rVV10 states of a free atom in the DFT code (1 atoms): 224 s on 8 vCPUs (AMD EPYC).", "r²SCAN+rVV10 single point of a clean slab, for its band edges, in the DFT code (147 atoms): 8 s on one H200.", "rev-vdW-DF2 relaxation of a clean slab, 2 runs (147 atoms): 79 to 175 s each on 16 vCPUs (AMD EPYC).", "rev-vdW-DF2 points that settle a minimum, and its search for lower states, in the DFT code, 2 runs (148 atoms): 59 to 100 s each on one H100.", "PBEsol relaxation of a clean slab, 2 runs (147 atoms): 68 to 172 s each on 16 vCPUs (AMD EPYC).", "PBEsol points that settle a minimum, and its search for lower states, in the DFT code, 2 runs (148 atoms): 57 to 88 s each on one H100.", "r²SCAN+rVV10 single points for the adatom's vibrations in the DFT code, 3 runs (148 atoms): 37 to 50 s each on one H100.", "rev-vdW-DF2 single point of a clean slab, with the search for lower states, in the DFT code (147 atoms): 112 s on 16 vCPUs (AMD EPYC).", "rev-vdW-DF2 states of a free atom in the DFT code (1 atoms): 142 s on 8 vCPUs (AMD EPYC).", "rev-vdW-DF2 points that settle a saddle, and its search for lower states, in the DFT code, 2 runs (148 atoms): 42 to 98 s each on one H100.", "PBEsol single point of a clean slab, with the search for lower states, in the DFT code (147 atoms): 172 s on 16 vCPUs (AMD EPYC).", "PBEsol states of a free atom in the DFT code (1 atoms): 118 s on 8 vCPUs (AMD EPYC).", "PBEsol points that settle a saddle, and its search for lower states, in the DFT code, 2 runs (148 atoms): 101 to 104 s each on one H100.", "HSE06+D3(BJ) single point of a clean slab, with the search for lower states, in the DFT code (147 atoms): 44 s on one H100.", "HSE06+D3(BJ) states of a free atom in the DFT code (1 atoms): 234 s on 8 vCPUs (AMD EPYC).", "HSE06+D3(BJ) single point of a clean slab, for its band edges, in the DFT code (147 atoms): 13 s on one H100.", "HSE06+D3(BJ) single points, with the search for lower states, in the DFT code (148 atoms): 114 s on one H100."]}